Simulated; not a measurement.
{"formula": "Cs2KUTe4", "space_group": "P2/m", "property": "orbital make-up of the electronic states", "method": {"name": "r²SCAN+rVV10, with Löwdin's projections of the states", "program": "our DFT code", "known_error": "In our tests on 61 crystals, our DFT code and VASP agreed within 0.05 eV on a centre and 1 point on a share nine times in ten, but another choice of orbitals often changes a share by 10 to 60% of itself, and typically moves a centre by 0.1 eV, or by 0.3 for an early metal's d and 0.7 for a metal's p."}, "notes": ["Our DFT code projects the states on free atoms' orbitals, made orthogonal by Löwdin's method, and our own script averages over energy, so counts and shares are approximate.", "A shell's centre is the mean energy of the middle 80% of its filled states, over all its element's atoms, and its marks are the means around their 10% and 90% points. Its count includes its share of the bonds, so a formally empty shell has one too.", "Energies are from the valence-band top, and states are counted down to −12 eV, or −17 for Cs 5p, K 3p, U 6d, Te 5s and Te 5p. A shell may have gaps between its marks, so its centre is a mean and needn't be a level. Weight in a distant band can pull a mark far out, and the centre too.", "In reality the 5f states of U are much changed by spin–orbit coupling and by correlation, which are left out, so their figures are only a rough guide.", "The shares of the highest filled and the lowest empty state are means over any states that are degenerate with them. Those within 0.3 eV can differ, since a flatter band nearby can outweigh that state.", "The rest of the states lies in shells that aren't named, such as most elements' outer s, or in no orbital, as between the atoms. Most metals' empty p shells aren't projected on, so their neighbours' counts and shares take in part of that weight.", "The empty d shell of Cs isn't projected on, so the other atoms' shares take in part of that weight.", "The d shell of U is wide enough to take in part of the neighbours' states, so its weight in the filled states can be too high.", "These states are calculated without spin–orbit coupling, which would split Cs 5p and Te 5p.", "The remaining notes are on the crystal's structure and ground state.", "A partly filled 5f shell has several states in r²SCAN, and a calculation can end in one that is up to 0.1 eV per atom above the lowest, with another gap and another ranking of the magnetic orders.", "The ground state's moments on uranium are the spins alone, without the orbital moments that spin–orbit coupling brings. The real moments on uranium, and their order, may be quite different, or they may vanish.", "r²SCAN+rVV10 can choose the wrong magnetic order, or give one to a crystal that really has none."], "caution": "The crystal's structure or ground state is in some doubt; see the notes after the results.", "values": {"filled_shells": {"Cs 5p": {"electrons_per_atom": 6.0, "centre_eV": -8.74, "lower_mark_eV": -9.5, "upper_mark_eV": -8.1}, "K 3p": {"electrons_per_atom": 6.0, "centre_eV": -13.31, "lower_mark_eV": -13.3, "upper_mark_eV": -13.3}, "U 6d": {"electrons_per_atom": 2.6, "centre_eV": null, "lower_mark_eV": null, "upper_mark_eV": -1.2}, "U 5f": {"electrons_per_atom": 2.9, "centre_eV": -0.86, "lower_mark_eV": -1.4, "upper_mark_eV": -0.5}, "Te 5s": {"electrons_per_atom": 1.7, "centre_eV": -9.97, "lower_mark_eV": -10.5, "upper_mark_eV": -9.0}, "Te 5p": {"electrons_per_atom": 4.7, "centre_eV": -1.39, "lower_mark_eV": -2.5, "upper_mark_eV": -0.4}}, "shares_within_0.3_eV_of_the_valence_band_top_percent": {"Te 5p": 91, "U 5f": 5, "U 6d": 1, "the rest": 3}, "shares_within_0.3_eV_of_the_conduction_band_bottom_percent": {"U 5f": 71, "Te 5p": 23, "U 6d": 2, "Te 5s": 1, "the rest": 3}, "shares_of_the_highest_filled_state_percent": {"Te 5p": 96, "the rest": 3}, "shares_of_the_lowest_empty_state_percent": {"U 5f": 78, "Te 5p": 13, "U 6d": 5, "Te 5s": 2, "the rest": 2}}, "structure": {"cell": {"a": 8.446, "b": 4.671, "c": 9.088, "beta": 106.57}, "sites": [["Cs", "1a", 0, 0, 0], ["Cs", "1e", 0.5, 0.5, 0], ["K", "1f", 0, 0.5, 0.5], ["U", "1g", 0.5, 0, 0.5], ["Te", "2m", 0.2789, 0, 0.6959], ["Te", "2n", 0.3013, 0.5, 0.3129]], "relaxed_in": "r²SCAN+rVV10", "starting_structure": "a calculated one from the Alexandria database"}, "ground_state": {"method": "r²SCAN+rVV10", "program": "our DFT code", "energy_above_hull_meV_per_atom": 68, "magnetic_order": "antiferromagnetic"}, "notes_on_the_results": {"notes": ["Part of U 6d lies far down, among the s bands, which pull its lower mark down to −10.0 eV, and can pull its centre too, which comes out at −2.94 eV, so neither is given as a value.", "The highest energy at which Cs 5p holds most of the states is −7.86 eV, and the next band begins 4.65 eV above that. The highest energy at which K 3p holds most of the states is −13.26 eV, and the next band begins 2.40 eV above that.", "The remaining notes are on the crystal's structure and ground state.", "In r²SCAN+rVV10, a gap as narrow as this crystal's is often half the real one, or less."]}, "run_times": {"this_property": ["Our DFT code, r²SCAN+rVV10 single point with density of states (16 atoms, 48 k-points, 294-point k-mesh for the density of states, spin-polarised): 3.3 min on 16 vCPUs (Intel Xeon)."]}}